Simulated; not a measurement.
{"formula": "AgMgCrCl6", "space_group": "P-31c", "property": "electric field gradients and quadrupole couplings", "method": {"name": "r²SCAN+U (U = 1 eV on Cr)", "program": "dft", "known_error": "In our tests on 74 crystals, none a known magnet or with a U, 83 quadrupole couplings lay typically 10% from the measured ones, but small ones can be far off, and in four salts with nearly degenerate d orbitals Fe's Mössbauer splittings were mostly 1.6 to 3 times too large."}, "notes": ["The gradients are for atoms at rest. Vzz is the tensor's principal value of largest size. A coupling is the size of eQVzz/h, for the isotope's tabulated quadrupole moment Q (Stone, IAEA, INDC(NDS)-0833, 2021).", "The gradients are those of the magnetic state, whose order, uneven filling of the orbitals or slight distortion can give a site a gradient or an asymmetry that the structure's symmetry forbids. Where it makes a site's atoms differ, the largest is given. An NQR line leaves out the hyperfine field of that order, which would split it.", "The remaining notes are on the crystal's structure and ground state.", "In our tests on five chlorides and bromides, the gap in r²SCAN with a U was up to 1.5 eV too narrow.", "r²SCAN+U can choose the wrong magnetic order, or give one to a crystal that really has none."], "caution": "Some of these results are doubtful; see the notes after them.", "structure": {"cell": {"a": 6.25, "c": 11.877}, "sites": [["Ag", "2b", 0, 0, 0], ["Mg", "2c", "1/3", "2/3", 0.25], ["Cr", "2d", "2/3", "1/3", 0.25], ["Cl", "12i", 0.0155, 0.3657, 0.6353]], "relaxed_in": "r²SCAN+U (U = 1 eV on Cr)", "starting_structure": "a calculated one from the Alexandria database"}, "values": {"sites": {"Ag": {"Vzz_1e21_V_per_m2": -1.65, "asymmetry": 0.0}, "Mg": {"Vzz_1e21_V_per_m2": 0.24, "asymmetry": 0.0, "isotope": "25Mg", "quadrupole_coupling_size_MHz": 1.17, "highest_NQR_line_MHz": 0.351}, "Cr": {"Vzz_1e21_V_per_m2": 0.015, "asymmetry": 0.0, "isotope": "53Cr", "quadrupole_coupling_size_MHz": 0.053, "highest_NQR_line_MHz": 0.027}, "Cl": {"Vzz_1e21_V_per_m2": 11.0, "asymmetry": 1.0, "isotope": "35Cl", "quadrupole_coupling_size_MHz": 21.7, "highest_NQR_line_MHz": 12.5}}}, "ground_state": {"method": "r²SCAN+U", "program": "dft", "energy_above_hull_meV_per_atom": 9, "magnetic_order": "ferromagnetic", "kind_of_order_is_decided_in_this_method": false}, "notes_on_the_results": {"notes": ["By Löwdin's projections, Cl's p orbital along the axis of Vzz holds 1.73 electrons, and the two across it 1.92 each on average. These counts move charge from anions to cations, so they compare only between sites with like neighbours, and to about 0.03 electron. In our tests an imbalance of under 0.2 electron followed the gradient poorly.", "Where the asymmetry is near 1, Vzz's sign and axis say little.", "The remaining notes are on the crystal's structure and ground state.", "The magnetic order is undecided, since the lowest states are too close to rank with confidence.", "The gap depends on the order: in r²SCAN+U and on the same k-points, another state, with opposed spins and no net moment, has a gap that is 0.09 eV wider."]}, "run_times": {"this_property": ["r²SCAN+U single point with electric field gradients (18 atoms, 144 k-points, spin-polarised): 38 s on 16 vCPUs (Intel Xeon).", "r²SCAN+U single point (18 atoms, 144 k-points, spin-polarised): 14 s on 16 vCPUs (AMD EPYC).", "Together these used 14 vCPU-minutes."]}}